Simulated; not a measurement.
{"formula": "CeGdCu2O2S2", "space_group": "P4mm", "property": "magnetic ordering temperature, exchange couplings and magnons", "method": {"name": "r²SCAN fit to collinear orders' energies, with a classical Monte Carlo", "program": "The DFT code and UppASD 6.0.2", "known_error": "Our tests had too few crystals with such spins to give its error."}, "notes": ["These values belong to the calculated collinear order, which may well not be the real one, and another order would have others.", "The couplings are from the energies of collinear orders, with the relaxed crystal held. 15 runs were made, in cells of up to 32 atoms. The k-meshes have 36 to 72 points. The order's distortion, which is averaged out of the structure, is left out of these runs too. It lowers the calculated order, so the model can understate that order's stability and its ordering temperature.", "The Curie–Weiss temperature is much rougher than an ordering temperature, and can have the wrong sign where couplings compete.", "The model leaves out the spins' dipolar energy, which matters where they order at a few kelvin.", "The remaining notes are on the crystal's structure and ground state.", "r²SCAN leaves the 4f electron of trivalent Ce at the Fermi level, which can make an insulator a metal. A partly filled 4f shell has several states in r²SCAN, and a calculation can end in one that is up to 0.1 eV per atom above the lowest. r²SCAN binds monovalent Cu in oxides too weakly against divalent Cu and the metal, by about 0.1 eV for each Cu atom in our test against measurement. So it makes Cu₂O unstable against CuO and Cu, though the real one is stable.", "Beside the open 4f shell of trivalent Ce, Eu or Yb, the gap in r²SCAN usually opens at the 4f levels, and was 4 to 8 times too narrow in our tests on five oxides.", "r²SCAN can choose the wrong magnetic order, or give one to a crystal that really has none."], "caution": "Some of these results are doubtful; see the notes after them.", "structure": {"cell": {"a": 3.891, "c": 8.428}, "sites": [["Ce", "1a", 0, 0, 0], ["Gd", "1b", 0.5, 0.5, 0.2888], ["Cu", "2c", 0.5, 0, 0.6422], ["O", "2c", 0.5, 0, 0.1516], ["S", "1a", 0, 0, 0.4775], ["S", "1b", 0.5, 0.5, 0.8097]], "relaxed_in": "r²SCAN", "starting_structure": "a calculated one from the Open Quantum Materials Database"}, "values": {"curie_temperature_K": null}, "ground_state": {"method": "r²SCAN", "program": "dft", "energy_above_hull_meV_per_atom": 36, "magnetic_order": "ferrimagnetic", "kind_of_order_is_decided_in_this_method": false}, "notes_on_the_results": {"notes": ["The fit is too poor for any of the figures below to be given as a value. Such a misfit comes from couplings of more than two spins, from orbitals that are filled differently in different orders, or from longer couplings than could be fitted.", "They are fitted to E = −Σ J e·e over pairs of unit vectors, so a positive J favours parallel spins. There are 7 couplings, out to 6.6 Å, which take in those of longer bonds. Of the couplings, 5 are too small to tell from none, and taken as none. The fit misses the energies by 6.1 meV per spin, where those energies span 65 meV per spin. The spins are Ce 1.0 and Gd 7.0 μB, by the orders' net moments. Spin–orbit coupling is left out, and the functional describes the f moments of Ce badly, so what follows may be far from the truth.", "The chief couplings in meV, each with the first atom's number of such neighbours: Ce–Ce −12.0 (4 at 3.89 Å); Gd–Gd −17.8 (4 at 5.50 Å).", "All of one atom's couplings add up to: Ce −48.2, Gd −71.4 meV.", "Cooled in UppASD, the model ends in a spiral or canted state, 60 meV per spin below this order. In that state the Ce–Ce pairs at 3.89 Å that are parallel in this order have a mean cosine of −1.00, and the Gd–Gd pairs at 5.50 Å that are parallel in this order have a mean cosine of −1.00.", "In a classical Monte Carlo (UppASD) the cooled state orders at 124 K, against 276 K in mean field. That state isn't the collinear order that was calculated. In one direction its order has next to no stiffness, since its layers or chains are hardly coupled or since couplings cancel, and a lone layer or chain of such spins never quite orders. So the Monte Carlo's figure is only an estimate: the temperature at which the order spreads across the finite sample that was simulated, or across one of its layers. Whether and where the real crystal orders would depend on its anisotropy and on quantum fluctuations, which are left out. The Curie–Weiss temperature is −274 K for these classical spins.", "With the same couplings, quantum spins that all had one S would have mean-field and Curie–Weiss temperatures (S + 1)/S times as large as these classical ones. But the model's moments differ in size, and if the real spins do too, no such factor holds.", "The remaining notes are on the crystal's structure and ground state.", "The magnetic order is undecided, since the lowest states are too close to rank with confidence.", "The gap depends on the order: in r²SCAN and on the same k-points, another state, with opposed spins and no net moment, has a gap that is 0.17 eV wider.", "A distortion to a lower symmetry shifts atoms by up to 0.02 Å, which is averaged out in the structure that is given."]}, "run_times": {"this_property": ["r²SCAN single point, 9 runs (16 atoms, 72 k-points, spin-polarised): 3.9 to 16 min each on 4 vCPUs (Intel Xeon), summing to 70 min.", "r²SCAN single point, 6 runs (spin-polarised): from 2.6 min (32 atoms, 36 k-points) to 22 min (32 atoms, 54 k-points) on 16 vCPUs (Intel Xeon), summing to 69 min.", "UppASD, classical Heisenberg Monte Carlo temperature scan with the model's ground state (4 spins and 8 couplings per cell, supercells of some thousands of spins): 66 s on 16 vCPUs (AMD EPYC).", "Together these used 23 vCPU-hours."]}}